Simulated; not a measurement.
{"formula": "GaAlAsP", "space_group": "R3m", "property": "surface energy and band edges", "of": {"face": "(0 1 -1 8)", "terminations": ["GaAlAsP, with GaAlAsP at 1.97 Å beneath it as cut", "GaAlAsP, with GaAlAsP at 1.97 Å beneath it as cut"]}, "method": {"name": "r²SCAN on a slab, with HSE06 for the band edges that are marked so", "program": "dft", "known_error": "In our tests on ten faces, ionisation energies were on average 0.4 eV off in HSE06 and 0.8 in r²SCAN, and up to 1.1 and 1.7 too low (MgO), and seven faces' affinities 0.3 and 0.4 eV off on average, and up to 0.9 and 1.2; the surface energy is untested."}, "notes": ["The band edges are the crystal's own, and leave out the face's states in the gap, which either side may hold.", "The cut breaks 2.3 Al–As (2.43 Å), 2.3 Al–P (2.37 Å), 2.3 Ga–As (2.45 Å) and 2.3 Ga–P (2.40 Å) bonds per nm², for the two new faces together.", "The slab's two sides end in the same planes, but their atoms may lie differently, so its energy and stress are their means, and any pair of numbers has one for each.", "The slab is bare and stoichiometric. A learned potential (PET-OMat) chose its cut and starting positions, from which r²SCAN relaxed it, with its middle held. A reconstruction may have been missed.", "The remaining notes are on the crystal's structure and ground state.", "The gap in r²SCAN is typically 20 to 30% too narrow, by our tests."], "values": {"mean_surface_energy_J_per_m2": 0.86, "ionisation_energy_eV": [5.51, 5.52], "electron_affinity_eV": [3.82, 3.83], "ionisation_energy_hse06_eV": [5.72, 5.73], "electron_affinity_hse06_eV": [3.63, 3.64], "empty_surface_states_below_conduction_bottom_eV": 0.39, "mean_tensile_surface_stress_averaged_over_directions_N_per_m": 0.6, "outer_atoms_move_out_from_slab_middle_A": [{"Al": -0.4, "As": 0.28, "P": 0.11, "Ga": -0.49}, {"Al": -0.4, "As": 0.28, "P": 0.11, "Ga": -0.49}]}, "structure": {"cell": {"a": 3.937, "c": 19.294}, "sites": [["Ga", "3a", 0, 0, 0], ["Al", "3a", 0, 0, 0.4957], ["As", "3a", 0, 0, 0.8729], ["P", "3a", 0, 0, 0.3728]], "relaxed_in": "r²SCAN", "starting_structure": "a calculated one from the Alexandria database", "slab": {"atoms": 40, "thickness_A": 19.7, "surface_cell": {"a": 3.94, "b": 11.14, "gamma": 90.0}}}, "ground_state": {"method": "r²SCAN", "program": "dft", "energy_above_hull_meV_per_atom": 32, "magnetic_order": "none"}, "run_times": {"this_property": ["The learned potential PET-OMat, first guess at the structure, which DFT may not use (4 atoms): 8 s on 4 vCPUs (AMD EPYC).", "The learned potential PET-OMat, screening and relaxations of candidate slabs, 4 runs (at most 128 atoms): from 29 s (1 face) to 4.0 min (12 faces) on 16 vCPUs (AMD EPYC), summing to 5.8 min.", "r²SCAN relaxation in a fixed cell (28 atoms, 9 k-points, cell with vacuum, 4 steps): 18 s on 16 vCPUs (AMD EPYC).", "r²SCAN relaxation in a fixed cell (28 atoms, 10 k-points, cell with vacuum, 5 steps): 2.4 min on 4 vCPUs (Intel Xeon Platinum 8259CL).", "r²SCAN single point, 5 runs: from 5 s (4 atoms, 156 k-points) to 64 s (28 atoms, 9 k-points, cell with vacuum) on 4 vCPUs, summing to 2.8 min.", "r²SCAN relaxation in a fixed cell, 2 runs (40 atoms, cell with vacuum, 5 steps): 29 s (9 k-points) and 31 s (10 k-points) on 16 vCPUs (AMD EPYC).", "r²SCAN single point, 5 runs (cell with vacuum): from 15 s (40 atoms, 9 k-points) to 60 s (32 atoms, 98 k-points) on 16 vCPUs (AMD EPYC), summing to 2.4 min.", "r²SCAN single point, 7 runs: from 8 s (4 atoms, 144 k-points) to 39 s (4 atoms, 2,156 k-points) on 4 vCPUs (AMD EPYC), summing to 2.5 min.", "r²SCAN single point with band energies, 2 runs (40 atoms, cell with vacuum): 40 s (12 k-points, bands at 21 k-points) and 41 s (9 k-points, bands at 20 k-points) on 16 vCPUs (AMD EPYC).", "r²SCAN single point with band energies (4 atoms, 108 k-points, bands at 1 k-point): 6 s on 4 vCPUs (AMD EPYC).", "HSE06 single point (4 atoms, 108 k-points): 6 s on 16 vCPUs (AMD EPYC).", "HSE06 single point, 2 runs (28 atoms, cell with vacuum): 22 s (4 k-points) and 70 s (8 k-points) on 16 vCPUs (AMD EPYC).", "Together these used 3.9 vCPU-hours.", "These runs were for 4 cuts of its faces together."]}}